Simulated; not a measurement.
{"material": "amorphous Fe₇₃B₁₆Ta₁₁", "nominal_atomic_percent": {"B": 16.0, "Fe": 73.0, "Ta": 11.0}, "how_its_cells_were_made": "The learned potential PET-OMat-S 1.0 cooled 4 melts of about 100 atoms (starting temperature 3400 to 3900 K) at 93 to 110 K/ps, with its pressure corrected to DFT's, to 45% of their starting temperature, and then to 300 K in a few ps. VASP, in r²SCAN at one k-point, with collinear spin from a ferromagnetic start, then relaxed each glass's atoms and volume at 0 K. So fast a quench leaves more disorder than a real glass has, and the composition may really crystallise or unmix.", "cell": "Number 3 of 4. One cell's values scatter about the glass's.", "atoms_in_the_cell": {"B": 15, "Fe": 71, "Ta": 11}, "structure": {"method": "A learned potential's quench, relaxed in r²SCAN by VASP.", "cubic_cell_side_angstrom": 10.386, "positions_angstrom": {"B": [[1.16, 5.52, 8.51], [5.11, 8.89, 1.81], [0.6, 6.79, 1.05], [7.23, 6.96, 2.49], [1.52, 4.26, 2.93], [9.66, 6.0, 4.87], [3.09, 3.0, 0.11], [9.13, 9.73, 3.22], [4.52, 7.09, 5.77], [6.16, 3.57, 1.11], [4.32, 5.58, 6.96], [1.08, 9.57, 6.25], [6.39, 2.45, 2.54], [2.37, 8.23, 3.75], [2.35, 2.35, 7.21]], "Fe": [[6.01, 4.65, 2.89], [4.0, 7.5, 7.9], [3.52, 4.44, 3.17], [9.0, 7.46, 1.34], [4.51, 8.75, 3.9], [0.51, 0.58, 2.57], [7.18, 10.09, 9.61], [8.81, 7.7, 3.83], [5.08, 6.87, 2.43], [3.01, 8.58, 5.97], [5.9, 3.98, 7.32], [4.49, 7.63, 0.11], [6.9, 1.54, 0.64], [0.34, 0.0, 9.13], [8.02, 3.47, 1.86], [0.27, 5.96, 2.91], [1.77, 10.06, 4.45], [7.62, 2.93, 4.29], [6.76, 8.21, 0.59], [2.16, 0.7, 0.57], [9.72, 9.48, 5.3], [0.79, 8.71, 0.32], [2.27, 6.16, 6.8], [8.16, 1.15, 2.62], [1.26, 5.03, 4.8], [2.86, 9.3, 9.37], [4.29, 0.27, 5.32], [5.26, 5.76, 8.99], [1.01, 3.85, 7.03], [2.45, 0.25, 7.29], [4.35, 2.08, 6.91], [8.37, 5.36, 3.2], [7.65, 3.57, 9.69], [9.57, 1.35, 4.56], [6.77, 1.7, 6.32], [5.52, 0.45, 2.63], [0.76, 7.55, 5.14], [8.42, 3.23, 7.22], [2.32, 6.83, 9.89], [4.82, 10.3, 0.3], [8.88, 8.44, 9.24], [9.73, 3.77, 5.24], [2.54, 6.73, 2.03], [5.17, 3.27, 9.78], [6.16, 6.41, 6.84], [3.22, 0.9, 3.06], [5.8, 8.65, 6.16], [4.17, 4.97, 0.8], [1.38, 2.24, 9.21], [8.06, 10.11, 7.3], [7.74, 5.06, 5.61], [8.77, 1.4, 8.92], [2.03, 2.61, 1.89], [6.34, 1.7, 8.59], [10.13, 3.29, 2.92], [8.03, 5.67, 8.37], [3.66, 1.51, 9.1], [9.34, 5.0, 0.82], [3.31, 4.06, 5.88], [9.07, 9.98, 0.94], [3.09, 6.48, 4.43], [7.13, 9.06, 2.61], [9.96, 3.97, 8.92], [6.53, 7.12, 4.44], [6.55, 7.9, 8.6], [3.0, 9.17, 1.91], [5.15, 5.22, 5.0], [10.08, 5.76, 6.92], [0.52, 8.48, 2.74], [4.46, 2.5, 1.64], [10.11, 6.5, 9.57]], "Ta": [[6.88, 5.75, 0.52], [7.16, 10.19, 4.74], [5.03, 2.55, 4.45], [0.11, 1.35, 6.87], [3.13, 4.26, 8.54], [0.99, 8.02, 7.9], [1.39, 4.62, 0.51], [8.43, 7.65, 6.45], [9.88, 2.18, 0.64], [5.02, 10.02, 7.92], [1.8, 2.36, 4.71]]}}, "density": {"method": "The volume that VASP's r²SCAN gave after the learned potential's quench.", "known_error": "Against 31 measured amorphous metals it was 3% high on average, and its root-mean-square error in a change was 9%.", "g_per_cm3": 9.07}}